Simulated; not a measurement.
{"formula": "BaCeCuSeS2", "space_group": "Cmcm", "property": "band gap", "method": {"name": "HSE06, without phonons or spin–orbit coupling", "program": "dft", "known_error": "We have no test on such magnets, and in our tests on 44 magnetic insulators of 3d metals HSE06 missed the measured gap by 0.7 eV on average."}, "notes": ["Whether the gap is direct is judged in the zone of the magnetic cell, which is twice as large as the crystal's primitive cell and folds its bands.", "The remaining notes are on the crystal's structure and ground state.", "r²SCAN leaves the 4f electron of trivalent Ce at the Fermi level, which can make an insulator a metal. A partly filled 4f shell has several states in r²SCAN, and a calculation can end in one that is up to 0.1 eV per atom above the lowest.", "r²SCAN+rVV10 can choose the wrong magnetic order, or give one to a crystal that really has none."], "caution": "The crystal's structure or ground state is in some doubt; see the notes after the results.", "values": {"band_gap_eV": 2.18, "gap_type": "indirect", "least_direct_gap_eV": 2.34}, "structure": {"cell": {"a": 4.149, "b": 13.63, "c": 10.921}, "sites": [["Ba", "4c", 0, 0.2446, 0.25], ["Ce", "4a", 0, 0, 0], ["Cu", "4c", 0, 0.5323, 0.25], ["Se", "4c", 0, 0.9259, 0.25], ["S", "8f", 0, 0.3691, 0.5765]], "relaxed_in": "r²SCAN+rVV10", "starting_structure": "a calculated one from the Open Quantum Materials Database"}, "ground_state": {"method": "r²SCAN+rVV10", "program": "dft", "energy_above_hull_meV_per_atom": 16, "band_gap_eV": 0.4, "magnetic_order": "antiferromagnetic", "kind_of_order_is_decided_in_this_method": false}, "notes_on_the_results": {"notes": ["The remaining notes are on the crystal's structure and ground state.", "The magnetic order is undecided, since the states that were compared may fill their orbitals differently."]}, "run_times": {"this_property": ["HSE06 single point with band energies (24 atoms, 12 k-points, bands at 7 k-points, spin-polarised): 14 min on 32 vCPUs (AMD EPYC)."]}}